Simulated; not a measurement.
{"formula": "PrYbSe3", "space_group": "Cmcm", "property": "magnetic ground state among collinear orders", "method": {"name": "r²SCAN+rVV10", "program": "our DFT code", "known_error": "On compounds of Ce, Yb and the actinides in our tests, it told rightly whether a magnet has a net moment or is an antiferromagnet in 29 of 41, and gave moments to 30 of 43 that have no magnetic order."}, "notes": ["The moments are spins alone, and a site's is that within a sphere whose radius is about 0.4 of its atom's shortest bond.", "The values with spin–orbit coupling rest on a further run, with no atom moved and the spins started along c. All the others leave it out. That run, and the one without it on the same k-points, are VASP's in r²SCAN, since our DFT code can't add it with our PAW files that hold 4f electrons in the core. VASP's hold them there too.", "One compound that might be among its lowest competing phases, Pr₄Yb₁₁Se₂₂ (structure by analogy, space group C2/m, with 37 atoms in its primitive cell), went uncalculated, so the energy above the hull may be too low.", "Pr is calculated as trivalent, with its 4f electrons held in the core, so their moment and levels are left out. Its PAW file is pslibrary's, regenerated with an added f projector that was set by agreement with VASP.", "r²SCAN binds trivalent Yb too weakly, by about 0.6 eV for each Yb atom beyond its usual error, and divalent YbCl₂ by 0.4, in our tests against measurement. It also puts Yb's filled 4f levels too high, which narrows the gap of a compound of divalent Yb or closes it.", "The ground state's values with spin–orbit coupling are our DFT code's without it, plus the changes that VASP finds in r²SCAN, since our DFT code can't add it with our PAW files that hold 4f electrons in the core.", "r²SCAN+rVV10 can give a metal moments that are too large, or that the real one lacks, and can choose the wrong order."], "caution": "Some of these results are doubtful; see the notes after them.", "values": {"magnetic_order_without_the_4f_moments_of_Pr": "antiferromagnetic", "kind_of_order_is_decided_in_this_method": true, "net_moment_without_the_4f_moments_of_Pr_μB_per_formula_unit": 0.0, "site_moments_without_the_4f_moments_of_Pr_μB": {"Yb": [0.64, -0.64]}, "with_spin_orbit": {"sizes_of_spin_moments_without_the_4f_moments_of_Pr_μB": {"Yb": 0.54}}, "without_it_on_the_same_k_points": {"sizes_of_spin_moments_without_the_4f_moments_of_Pr_μB": {"Yb": 0.64}}, "list_of_orders": [{"order": "the ground state's order (spins opposed in all of the Yb–Yb pairs at 4.05 Å, all at 4.98 Å and half at 6.84 Å)", "energy_meV_per_magnetic_atom": -19.2}, {"order": "spins opposed in all of the Yb–Yb pairs at 4.05 Å, half at 4.98 Å and half at 6.84 Å", "energy_meV_per_magnetic_atom": -18.2}, {"order": "spins opposed in all of the Yb–Yb pairs at 4.05 Å, none at 4.98 Å and half at 6.84 Å", "energy_meV_per_magnetic_atom": -17.0}, {"order": "spins opposed in none of the Yb–Yb pairs at 4.05 Å, none at 4.98 Å and all at 6.84 Å", "energy_meV_per_magnetic_atom": -4.4}, {"order": "parallel spins", "energy_meV_per_magnetic_atom": 0}]}, "structure": {"cell": {"a": 4.052, "b": 13.069, "c": 9.968}, "sites": [["Pr", "4c", 0, 0.2522, 0.25], ["Yb", "4a", 0, 0, 0], ["Se", "4c", 0, 0.9153, 0.25], ["Se", "8f", 0, 0.3553, 0.5643]], "relaxed_in": "r²SCAN+rVV10", "starting_structure": "a measured one from the Crystallography Open Database"}, "ground_state": {"method": "r²SCAN+rVV10", "program": "our DFT code", "energy_above_hull_meV_per_atom": 31}, "notes_on_the_results": {"notes": ["By their coarse meshes of k-points, the list's energies can be several meV off.", "Spins are opposed in all of the Yb–Yb pairs at 4.05 Å and in all at 4.98 Å. The spins form alternating (112) layers, 3.1 Å apart.", "This is the lowest state found from ten collinear starts. The list's distances and energies, per Yb, are from rougher runs with fewer k-points, on the structure relaxed from parallel spins. With the full k-points, and relaxed only where that promised a gain, this state lies 19.0 meV per Yb below parallel spins. Relaxing this order promised next to no gain, so its structure is the one to which the parallel start relaxed. The list leaves out further states, from −4.3 up.", "With an open 4f shell on Yb, the crystal may really have a gap: in our tests r²SCAN left none in NaYbS₂, to which HSE06 gave 2.2 eV.", "Spin–orbit coupling takes the ground state's density of states at the Fermi level from 0.30 to 0.45 per eV per atom."]}}